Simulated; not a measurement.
{"formula": "Au2InAl", "space_group": "P2_1/m", "property": "Bader charges", "method": {"name": "r²SCAN, with Bader's analysis of the density", "program": "our DFT code", "known_error": "In our tests on over 100 crystals, our DFT code's and VASP's mean charges of an element differed by 0.01 e in the median, and by about 0.3 e at most, in perchlorates, where our DFT code's match a calculation with all the electrons."}, "notes": ["Sites are numbered by element in the order of the structure's list, and are given only where an element's atoms differ by 0.05 e or more.", "A Bader charge is not an oxidation state: in a salt it's usually smaller, and in an alloy it also counts how the atoms share the space.", "Our own script averages the atoms' charges, and gives any maximum of the density on a bond between two like atoms of a non-metal or metalloid to those atoms.", "Electrons between the atoms, as in an electride, count as an atom's unless the density has a maximum there.", "The values leave out spin–orbit coupling."], "values": {"mean_charges_e": {"Au": -1.3, "In": 0.74, "Al": 1.86}, "charges_of_unlike_sites_e": {"Au1": -1.17, "Au2": -1.43}, "mean_basin_volumes_Å3": {"Au": 25.0, "In": 18.5, "Al": 7.5}}, "structure": {"cell": {"a": 5.54, "b": 4.115, "c": 6.999, "beta": 107.72}, "sites": [["Au", "2e", 0.1838, 0.25, 0.2623], ["Au", "2e", 0.1975, 0.25, 0.8322], ["In", "2e", 0.7158, 0.25, 0.4315], ["Al", "2e", 0.682, 0.25, 0.922]], "relaxed_in": "r²SCAN", "starting_structure": "a calculated one from the Alexandria database"}, "ground_state": {"method": "r²SCAN", "program": "our DFT code", "energy_above_hull_meV_per_atom": 33, "magnetic_order": "none"}, "run_times": {"this_property": ["Our DFT code, r²SCAN single point with Bader charges (8 atoms, 560 k-points): 12 s on 16 vCPUs (AMD EPYC)."]}}